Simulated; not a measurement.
{"series": "Cr in place of Al at the dislocations of AlSb", "what_changes": "the dislocation", "about": "These values are gathered from the members' own records, and the series may have further members that aren't given here. A pair of members is compared in the methods that have both. The methods disagree on it if two put it in opposite orders, each by more than any stated margin, and it's otherwise too close to tell if one is within that margin. Signs are counted likewise. A percentage is null where the mean size is within the margin. Agreement between methods doesn't show that they're right.", "quantities": [{"quantity": "the binding energy at the best place found, with the Fermi level at mid-gap unless a note says otherwise, in eV (positive for attraction)", "methods_and_checks": ["Plane-wave PAW DFT, on periodic arrays of dislocations 1 to 4 nm apart. r²SCAN relaxed the structures, and the other methods are single points. This kind of calculation missed its small check against measurements. In Si, r²SCAN binds neutral O 44% and neutral B 90% more strongly than measured, and neutral Au 53% more weakly, though measurements average over sites. A weaker check of sites, mostly against images of nitride alloys, passed with 9 of 10: in eight cases in GaN, AlN and diamond (four from one experiment) r²SCAN puts the solute on the observed side of the core, as its size alone would, and in GaN it picks the dislocation that gathers more Al, but not the one that gathers more Mg. Binding energies in other hosts, and the charge levels, are unchecked."], "members": [{"member": "30° Shockley partial (Al core)", "note": "Its charge is −1 at the core and −1 in the perfect crystal. Its record lists doubts."}, {"member": "30° Shockley partial (Sb core)", "note": "Its charge is −1 at the core and −1 in the perfect crystal. Its record lists doubts.", "r²SCAN": 0.94, "HSE06": 0.97, "dielectric-dependent r²SCAN hybrid": 0.97}, {"member": "90° Shockley partial (Al core; double period)", "note": "Its charge is 0 at the core and −1 in the perfect crystal.", "HSE06": 0.45}, {"member": "90° Shockley partial (Sb core; double period)", "note": "Its charge is −1 at the core and −1 in the perfect crystal. Its Fermi level is 40% of the way up the gap. Its record lists doubts.", "r²SCAN": 1.16, "HSE06": 1.18, "dielectric-dependent r²SCAN hybrid": 1.18}]}]}